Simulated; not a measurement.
{"series": "Loss of Br from TaBr3Z (Z doubly bound) as a radical, in the gas", "what_changes": "the ligand Z, which stays", "about": "These values are gathered from the members' own records, and the series may have further members that aren't given here. A pair of members is compared in the methods that have both. The methods disagree on it if two put it in opposite orders, each by more than any stated margin, and it's otherwise too close to tell if one is within that margin. Signs are counted likewise. A percentage is null where the mean size is within the margin. Agreement between methods doesn't show that they're right.", "quantities": [{"quantity": "the reaction's enthalpy at 298 K, in kJ/mol", "methods_and_checks": ["Single points, in Gaussian bases, on PBE0-D3(BJ) structures, with shared vibrational and spin–orbit terms. CCSD(T) is in a triple-zeta basis, with MP2's correction to quadruple zeta. A member may never have been made. The check that follows covers only the members that are marked as within it. On 30 measured transition metals' bond enthalpies (nearly all to F, Cl or methyl, and none of them to Zr or Hf), ωB97M-V is off by a mean of 18 kJ/mol (4.8%), and passes the marks that were set beforehand."], "members": [{"member": "Ta(NEt)Br3 (Z = NEt, ethylimido)", "note": "It's within the check.", "ωB97M-V": 393.1, "PBE0-D3(BJ)": 406.2, "r²SCAN-D4": 411.3, "ωB97M(2)": 412.8, "CCSD(T)": 407.8}, {"member": "Ta(NtBu)Br3 (Z = NtBu, tert-butylimido)", "note": "It's within the check.", "ωB97M-V": 394.5, "PBE0-D3(BJ)": 407.6, "r²SCAN-D4": 412.4, "ωB97M(2)": 414.2, "CCSD(T)": 409.5}], "agreement": {"margin": 4.0, "all methods": {"on_each_member's_sign": {"agree": 2, "disagree": 0}, "on_each_pair's_order": {"agree": 0, "disagree": 0, "too_close_to_tell": 1}}, "PBE0-D3(BJ) against ωB97M-V": {"on_each_member's_sign": {"agree": 2, "disagree": 0}, "on_each_pair's_order": {"agree": 0, "disagree": 0, "too_close_to_tell": 1}, "mean_difference": 13.1, "mean_absolute_difference_as_percent_of_the_mean_size": 3.3, "mean_absolute_difference_in_changes_between_members_as_percent_of_their_mean_size": null}, "r²SCAN-D4 against ωB97M-V": {"on_each_member's_sign": {"agree": 2, "disagree": 0}, "on_each_pair's_order": {"agree": 0, "disagree": 0, "too_close_to_tell": 1}, "mean_difference": 18.0, "mean_absolute_difference_as_percent_of_the_mean_size": 4.6, "mean_absolute_difference_in_changes_between_members_as_percent_of_their_mean_size": null}, "ωB97M(2) against ωB97M-V": {"on_each_member's_sign": {"agree": 2, "disagree": 0}, "on_each_pair's_order": {"agree": 0, "disagree": 0, "too_close_to_tell": 1}, "mean_difference": 19.7, "mean_absolute_difference_as_percent_of_the_mean_size": 5.0, "mean_absolute_difference_in_changes_between_members_as_percent_of_their_mean_size": null}, "CCSD(T) against ωB97M-V": {"on_each_member's_sign": {"agree": 2, "disagree": 0}, "on_each_pair's_order": {"agree": 0, "disagree": 0, "too_close_to_tell": 1}, "mean_difference": 14.8, "mean_absolute_difference_as_percent_of_the_mean_size": 3.8, "mean_absolute_difference_in_changes_between_members_as_percent_of_their_mean_size": null}}}, {"quantity": "the length of the bond that breaks, in Å", "methods_and_checks": ["Relaxed in PBE0-D3(BJ), in the DFT code. On 33 measured gas-phase bond lengths, PBE0-D3(BJ) is off by a mean of 0.009 Å (0.5%), and passes the marks that were set beforehand."], "members": [{"member": "Ta(NEt)Br3 (Z = NEt, ethylimido)", "PBE0-D3(BJ)": 2.432}, {"member": "Ta(NtBu)Br3 (Z = NtBu, tert-butylimido)", "PBE0-D3(BJ)": 2.433}]}]}